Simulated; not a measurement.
{"material": "amorphous Hf₃₉Al₃₂Zr₂₉ oxide", "nominal_atomic_percent": {"Al": 11.27, "Hf": 13.73, "O": 64.79, "Zr": 10.21}, "how_its_cells_were_made": "The learned potential PET-MAD-S 1.6 cooled 6 melts of about 99 atoms (starting temperature 4200 to 4500 K) at 93 to 99 K/ps, with its pressure corrected to DFT's, to 45% of their starting temperature, and then to 300 K in a few ps. VASP, in r²SCAN+rVV10 without spin, then relaxed each glass's atoms and volume at 0 K. Springs kept the hot anions from pairing. So fast a quench leaves more disorder than a real glass has, and the composition may really crystallise or unmix.", "cell": "Number 3 of 6. One cell's values scatter about the glass's.", "atoms_in_the_cell": {"Al": 12, "Hf": 13, "O": 64, "Zr": 10}, "structure": {"method": "A learned potential's quench, last relaxed in r²SCAN+rVV10 by our DFT code.", "cubic_cell_side_angstrom": 10.496, "positions_angstrom": {"Al": [[2.44, 4.52, 2.92], [6.36, 5.34, 9.58], [9.42, 4.4, 7.39], [3.24, 3.46, 0.27], [0.92, 9.36, 1.31], [5.55, 3.46, 2.24], [5.24, 9.33, 2.4], [4.1, 5.81, 4.89], [3.51, 8.87, 10.0], [3.02, 0.61, 2.81], [7.2, 6.4, 2.9], [4.48, 10.1, 7.63]], "Hf": [[6.93, 4.2, 4.78], [8.38, 10.07, 10.35], [1.75, 5.74, 9.7], [10.21, 6.94, 2.8], [2.01, 1.3, 5.83], [0.54, 2.3, 9.1], [9.69, 9.75, 5.28], [10.36, 7.15, 6.82], [7.61, 0.92, 3.0], [5.47, 0.96, 0.12], [4.3, 6.58, 1.38], [2.05, 4.47, 6.69], [0.99, 9.66, 8.5]], "O": [[1.75, 2.43, 0.2], [0.57, 4.27, 8.39], [3.33, 1.61, 4.23], [0.94, 8.91, 6.6], [0.11, 5.28, 6.09], [8.55, 3.76, 5.95], [1.85, 6.42, 7.68], [5.87, 7.54, 2.57], [6.51, 3.79, 8.78], [9.03, 2.85, 8.34], [1.09, 10.41, 4.62], [3.38, 7.03, 9.8], [0.76, 5.39, 3.22], [3.12, 2.72, 6.82], [2.56, 5.08, 0.98], [1.86, 9.37, 10.34], [5.73, 3.17, 6.04], [6.15, 2.52, 3.67], [8.9, 10.04, 3.53], [1.62, 1.02, 7.92], [3.06, 4.29, 9.05], [7.95, 5.16, 10.34], [7.86, 9.92, 8.17], [0.36, 6.38, 0.53], [2.74, 4.59, 4.79], [8.61, 5.66, 3.96], [4.79, 10.01, 9.41], [3.82, 3.37, 2.05], [5.87, 5.82, 5.05], [5.43, 8.65, 7.1], [3.51, 9.46, 3.39], [0.09, 7.76, 4.67], [1.39, 0.42, 2.02], [7.29, 1.28, 9.55], [8.82, 1.13, 1.26], [6.76, 10.16, 1.29], [5.87, 6.55, 8.43], [8.66, 8.22, 6.27], [3.38, 7.34, 5.57], [8.46, 6.92, 1.77], [4.31, 0.61, 1.64], [10.27, 8.02, 8.75], [9.08, 2.61, 3.33], [9.95, 3.26, 0.26], [4.06, 5.18, 6.87], [0.78, 2.93, 5.8], [6.52, 2.54, 1.13], [3.64, 0.0, 6.11], [7.4, 0.97, 5.4], [9.79, 8.93, 0.82], [3.04, 8.97, 8.17], [1.21, 3.09, 3.06], [5.27, 5.19, 0.42], [9.71, 0.62, 6.7], [10.16, 0.49, 9.55], [5.52, 1.11, 7.38], [5.93, 10.38, 3.71], [6.47, 4.82, 2.76], [1.34, 8.18, 2.54], [4.38, 2.4, 9.81], [4.27, 8.56, 1.05], [7.59, 8.15, 9.82], [3.61, 6.01, 3.14], [8.87, 6.05, 7.97]], "Zr": [[7.89, 1.28, 7.32], [5.26, 1.22, 5.19], [2.15, 8.61, 4.53], [4.74, 3.27, 7.89], [4.0, 7.1, 7.6], [8.02, 3.06, 10.29], [0.15, 2.06, 1.76], [9.09, 6.88, 10.26], [10.17, 3.98, 4.37], [7.25, 8.06, 7.75]]}}, "density": {"method": "The volume that VASP's r²SCAN+rVV10 gave after the learned potential's quench.", "known_error": "It was 4% from the measured density (root mean square) in 45 oxide glasses and dense films.", "g_per_cm3": 6.58}, "thermal_conductivity": {"method": "Calculated by the harmonic theory of Allen and Feldman, in r²SCAN+rVV10 without spin, by our plane-wave PAW DFT code. That relaxed the cell's atoms again at its volume, to 0.003 eV/Å, and found its force constants by perturbation theory, at 500 eV and Γ. They were interpolated to 4×4×4 wavevectors, with the long-ranged forces of the Born charges. A mode's diffusivity sums its couplings to the others by the heat flux, and we gave that sum's delta function a Gaussian's standard deviation of 1.3 meV, which is four spacings of the lower half of the modes. The modes have Bose–Einstein statistics, and the structure is frozen at every temperature. Anharmonicity, the long free paths of sound waves, any electrons' heat and a film's interfaces are left out.", "known_error": "It usually reads low, and it failed its check on films. For about 55 bulk oxide glasses at room temperature, it gave a median 0.8 of the measured value, and 0.65 to 1.1 for eight in ten. About a quarter of those were measured as diffusivities, which we multiplied by our own heat capacities. For 19 oxide and nitride films the median was 0.8 too, but that range was 0.5 to 1.6, and it predicted the changes between one laboratory's films no better than assuming none. In–Zn and In–Ga–Zn oxides read 0.45 to 0.75, and no oxide of Hf or Zr could be checked. Other temperatures are nearly unchecked, and the cold values can be much lower still, as Si₃N₄'s was at 100 K.", "at_300_k_w_per_m_k": 0.956, "along_x_y_and_z_at_300_k_w_per_m_k": [0.927, 0.936, 1.0], "by_temperature_w_per_m_k": {"100 K": 0.411, "150 K": 0.607, "200 K": 0.76, "250 K": 0.873, "300 K": 0.956, "400 K": 1.06, "500 K": 1.12, "600 K": 1.15}}, "dielectric_response": {"method": "Perturbation theory in r²SCAN+rVV10 by our DFT code, on a shifted 2×2×2 mesh, with the ions' part from the harmonic modes at Γ. One soft mode can dominate that part in a cell.", "known_error": "These weren't themselves checked against measurements. In 356 oxide cells both constants were a median 2% above those of a method in VASP, whose static constant erred by about 25% against measured oxides. That one was 1.6 to 1.8 times too high for five of nine films with much La or Zr, and only 0.4 to 0.6 of the four highest measured constants, those of Nb₂O₅, SrTa₂O₆, LaLuO₃ and a bismuth borate.", "electronic_dielectric_constant": 4.05, "static_dielectric_constant": 18.8, "mean_born_charges_e": {"Al": 3.08, "Hf": 4.79, "O": -2.33, "Zr": 4.98}}, "run_times": ["r²SCAN+rVV10 relaxation, perturbation theory with a field and Allen–Feldman sums in our DFT code (99 atoms): 598 s on 16 vCPUs (AMD EPYC)."]}